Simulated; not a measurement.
{"formula": "NaTlTiCl6", "space_group": "P312", "property": "electric field gradients and quadrupole couplings", "method": {"name": "r²SCAN+rVV10", "program": "dft", "known_error": "In our tests on 74 crystals, 83 quadrupole couplings of various elements lay typically 10% from the measured ones, and within 25% four times in five, though small ones can be far off."}, "notes": ["The gradients are for atoms at rest. Vzz is the tensor's principal value of largest size. A coupling is the size of eQVzz/h, for the isotope's tabulated quadrupole moment Q (Stone, IAEA, INDC(NDS)-0833, 2021).", "Spin–orbit coupling is left out, which can move the gradients at and beside Tl. In our tests it moved some heavy elements' by next to nothing, and Bi's in Bi₂Se₃ by over half.", "We haven't compared a gradient at Tl with measurement, so the known error doesn't cover it.", "The remaining notes are on the crystal's structure and ground state.", "The gap of a halide in r²SCAN+rVV10 is typically 25 to 35% too narrow, by our tests."], "structure": {"cell": {"a": 6.79, "c": 6.325}, "sites": [["Na", "1a", 0, 0, 0], ["Tl", "1d", "1/3", "2/3", 0.5], ["Ti", "1e", "2/3", "1/3", 0], ["Cl", "6l", 0.3761, 0.0624, 0.7827]], "relaxed_in": "r²SCAN+rVV10", "starting_structure": "a calculated one from the Alexandria database"}, "values": {"sites": {"Na": {"Vzz_1e21_V_per_m2": 0.31, "asymmetry": 0.0, "isotope": "23Na", "quadrupole_coupling_size_MHz": 0.785, "highest_NQR_line_MHz": 0.393}, "Tl": {"Vzz_1e21_V_per_m2": -0.97, "asymmetry": 0.0}, "Ti": {"Vzz_1e21_V_per_m2": -0.21, "asymmetry": 0.0, "isotope": "49Ti", "quadrupole_coupling_size_MHz": 1.23, "highest_NQR_line_MHz": 0.264}, "Cl": {"Vzz_1e21_V_per_m2": 9.2, "asymmetry": 0.21, "Vzz_axis": "towards a neighbouring Ti", "isotope": "35Cl", "quadrupole_coupling_size_MHz": 18.2, "highest_NQR_line_MHz": 9.15}}}, "ground_state": {"method": "r²SCAN+rVV10", "program": "dft", "energy_above_hull_meV_per_atom": 56, "magnetic_order": "none"}, "notes_on_the_results": {"notes": ["By Löwdin's projections, Cl's p orbital along the axis of Vzz holds 1.71 electrons, and the two across it 1.87 each on average. These counts move charge from anions to cations, so they compare only between sites with like neighbours, and to about 0.03 electron. In our tests an imbalance of under 0.2 electron followed the gradient poorly."]}, "run_times": {"this_property": ["r²SCAN+rVV10 single point with electric field gradients (9 atoms, 150 k-points): 25 s on 4 vCPUs (Intel Xeon).", "r²SCAN+rVV10 single point (9 atoms, 150 k-points): 29 s on 4 vCPUs (Intel Xeon).", "Together these used 3.6 vCPU-minutes."]}}